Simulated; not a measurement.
{"formula": "InGa4Te7", "space_group": "Pmn2_1", "property": "electric field gradients and quadrupole couplings", "method": {"name": "r²SCAN+rVV10", "program": "dft", "known_error": "In our tests on 74 crystals, none a known magnet or with a U, 83 quadrupole couplings lay typically 10% from the measured ones, but small ones can be far off, and in four salts with nearly degenerate d orbitals Fe's Mössbauer splittings were mostly 1.6 to 3 times too large."}, "notes": ["The gradients are for atoms at rest. Vzz is the tensor's principal value of largest size. A coupling is the size of eQVzz/h, for the isotope's tabulated quadrupole moment Q (Stone, IAEA, INDC(NDS)-0833, 2021). A site's number counts its element's sites in the structure's order.", "Spin–orbit coupling is left out, which can move the gradients at and beside In and Te. In our tests it moved some heavy elements' by next to nothing, and Bi's in Bi₂Se₃ by over half.", "The gradients are those of the magnetic state, whose order, uneven filling of the orbitals or slight distortion can give a site a gradient or an asymmetry that the structure's symmetry forbids. Where it makes a site's atoms differ, the largest is given. An NQR line leaves out the hyperfine field of that order, which would split it.", "The remaining notes are on the crystal's structure and ground state.", "The ground state's band edges weren't searched for again with spin–orbit coupling, so its gap with that may be too wide. The ground state's two gaps alone don't show whether spin–orbit coupling has inverted the bands.", "With spin–orbit coupling a gap in r²SCAN+rVV10 is usually too narrow, unless the bands are inverted, so it needn't be nearer the real one than the gap without.", "r²SCAN+rVV10 can choose the wrong magnetic order, or give one to a crystal that really has none."], "caution": "Some of these results are doubtful; see the notes after them.", "structure": {"cell": {"a": 16.838, "b": 6.963, "c": 6.814}, "sites": [["In", "2a", 0, 0.071, 0], ["Ga", "4b", 0.1232, 0.644, 0.1782], ["Ga", "4b", 0.2484, 0.8425, 0.6856], ["Te", "2a", 0, 0.8136, 0.3428], ["Te", "4b", 0.1116, 0.7123, 0.8038], ["Te", "4b", 0.1151, 0.29, 0.3005], ["Te", "4b", 0.2408, 0.2073, 0.797]], "relaxed_in": "r²SCAN+rVV10", "starting_structure": "a calculated one from the Alexandria database"}, "values": {"sites": {"In": {"Vzz_1e21_V_per_m2": -6.06, "asymmetry": 0.57, "isotope": "115In", "quadrupole_coupling_size_MHz": 113, "highest_NQR_line_MHz": 18.3}, "Ga1": {"Vzz_1e21_V_per_m2": -2.37, "asymmetry": 0.3, "Vzz_axis": "at 30° to its shortest bond (to Te)", "isotope": "69Ga", "quadrupole_coupling_size_MHz": 9.82, "highest_NQR_line_MHz": 4.98}, "Ga2": {"Vzz_1e21_V_per_m2": -3.82, "asymmetry": 0.12, "Vzz_axis": "at 29° to its shortest bond (to Te)", "isotope": "69Ga", "quadrupole_coupling_size_MHz": 15.8, "highest_NQR_line_MHz": 7.91}, "Te1": {"Vzz_1e21_V_per_m2": 21.1, "asymmetry": 0.49}, "Te2": {"Vzz_1e21_V_per_m2": -29.6, "asymmetry": 0.82}, "Te3": {"Vzz_1e21_V_per_m2": -24.3, "asymmetry": 0.7}, "Te4": {"Vzz_1e21_V_per_m2": -22.2, "asymmetry": 0.19}}}, "ground_state": {"method": "r²SCAN+rVV10", "program": "dft", "energy_above_hull_meV_per_atom": 77, "magnetic_order": "antiferromagnetic"}, "notes_on_the_results": {"notes": ["By Löwdin's projections, Ga1's p orbital along the axis of Vzz holds 0.66 electrons, and the two across it 0.63 each on average; Ga2's p orbital along the axis of Vzz holds 0.67 electrons, and the two across it 0.62 each on average. These counts move charge from anions to cations, so they compare only between sites with like neighbours, and to about 0.03 electron. In our tests an imbalance of under 0.2 electron followed the gradient poorly.", "Where the asymmetry is near 1, Vzz's sign and axis say little.", "The remaining notes are on the crystal's structure and ground state.", "In r²SCAN+rVV10, a gap as narrow as this crystal's is often half the real one, or less."]}, "run_times": {"this_property": ["r²SCAN+rVV10 single point with electric field gradients (48 atoms, 32 k-points, spin-polarised): 10 min on 16 vCPUs (AMD EPYC).", "r²SCAN+rVV10 single point (48 atoms, 32 k-points, spin-polarised): 21 min on 16 vCPUs (Intel Xeon).", "Together these used 8.2 vCPU-hours."]}}